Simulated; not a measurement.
{"formula": "Rb2NaUI6", "space_group": "P2_1/c", "property": "electric field gradients and quadrupole couplings", "method": {"name": "r²SCAN+U (U = 1 eV on uranium)", "program": "dft", "known_error": "In our tests on 74 crystals, none a known magnet or with a U, 83 quadrupole couplings lay typically 10% from the measured ones, but small ones can be far off, and in four salts with nearly degenerate d orbitals Fe's Mössbauer splittings were mostly 1.6 to 3 times too large."}, "notes": ["The gradients are for atoms at rest. Vzz is the tensor's principal value of largest size. A coupling is the size of eQVzz/h, for the isotope's tabulated quadrupole moment Q (Stone, IAEA, INDC(NDS)-0833, 2021). A site's number counts its element's sites in the structure's order.", "Spin–orbit coupling is left out, which can move the gradients at and beside U and I. In our tests it moved some heavy elements' by next to nothing, and Bi's in Bi₂Se₃ by over half.", "The gradients are those of the magnetic state, whose order, uneven filling of the orbitals or slight distortion can give a site a gradient or an asymmetry that the structure's symmetry forbids. Where it makes a site's atoms differ, the largest is given. An NQR line leaves out the hyperfine field of that order, which would split it.", "The remaining notes are on the crystal's structure and ground state.", "The ground state's moments on uranium are the spins alone, without the orbital moments that spin–orbit coupling brings. The real moments on uranium, and their order, may be quite different, or they may vanish.", "In our tests on UO₂, CeO₂ and CeF₃, the gap in r²SCAN+U was about 1 to 3 eV too narrow (against the measured gaps in Chen and Kaltsoyannis, J. Phys. Chem. C 126, 11426, 2022; Lukens et al., Chemical Science, 2023; and Itoh et al., Journal of Luminescence, 2009).", "With spin–orbit coupling a gap in r²SCAN+U is usually too narrow, so it needn't be nearer the real one than the gap without.", "r²SCAN+U can choose the wrong magnetic order, or give one to a crystal that really has none."], "caution": "Some of these results are doubtful; see the notes after them.", "values": {"sites": {"Rb": {"Vzz_1e21_V_per_m2": -1.17, "asymmetry": 0.25, "isotope": "87Rb", "quadrupole_coupling_size_MHz": 3.78, "highest_NQR_line_MHz": 1.91}, "Na": {"Vzz_1e21_V_per_m2": 0.137, "asymmetry": 0.95, "isotope": "23Na", "quadrupole_coupling_size_MHz": 0.345, "highest_NQR_line_MHz": 0.197}, "U": {"Vzz_1e21_V_per_m2": null}, "I1": {"Vzz_1e21_V_per_m2": 11.9, "asymmetry": 0.15, "Vzz_axis": "towards a neighbouring U", "isotope": "127I", "quadrupole_coupling_size_MHz": 198, "highest_NQR_line_MHz": 59.1}, "I2": {"Vzz_1e21_V_per_m2": 13.5, "asymmetry": 0.27, "Vzz_axis": "towards a neighbouring U", "isotope": "127I", "quadrupole_coupling_size_MHz": 224, "highest_NQR_line_MHz": 66.3}, "I3": {"Vzz_1e21_V_per_m2": 12.5, "asymmetry": 0.43, "Vzz_axis": "towards a neighbouring U", "isotope": "127I", "quadrupole_coupling_size_MHz": 208, "highest_NQR_line_MHz": 60.5}}}, "structure": {"cell": {"a": 8.337, "b": 8.93, "c": 14.635, "beta": 124.04}, "sites": [["Rb", "4e", 0.2162, 0.0868, 0.7486], ["Na", "2a", 0, 0, 0], ["U", "2d", 0.5, 0, 0.5], ["I", "4e", 0.1394, 0.1897, 0.4491], ["I", "4e", 0.2663, 0.6987, 0.4499], ["I", "4e", 0.3548, 0.0209, 0.2506]], "relaxed_in": "r²SCAN+U (U = 1 eV on uranium)", "starting_structure": "a calculated one from the Alexandria database"}, "ground_state": {"method": "r²SCAN+U", "program": "dft", "energy_above_hull_meV_per_atom": 8, "magnetic_order": "ferromagnetic", "kind_of_order_is_decided_in_this_method": false}, "notes_on_the_results": {"notes": ["In 10²¹ V/m², Vzz comes out as +2.58 (asymmetry 0.21) at U. That isn't given as a value, since the f shell may be partly filled, and this calculation can't be relied on for which of its orbitals are filled.", "By Löwdin's projections, I1's p orbital along the axis of Vzz holds 1.76 electrons, and the two across it 1.88 each on average; I2's p orbital along the axis of Vzz holds 1.75 electrons, and the two across it 1.89 each on average; I3's p orbital along the axis of Vzz holds 1.75 electrons, and the two across it 1.88 each on average. These counts move charge from anions to cations, so they compare only between sites with like neighbours, and to about 0.03 electron. In our tests an imbalance of under 0.2 electron followed the gradient poorly.", "Where the asymmetry is near 1, Vzz's sign and axis say little.", "The remaining notes are on the crystal's structure and ground state.", "The magnetic order is undecided, since the lowest states are too close to rank with confidence. The spins lie 8.3 Å or more apart and hardly couple, so they would be paramagnetic at all but the lowest temperatures.", "The electrons with a U may settle in several states, and this is the lowest that a search found in this cell.", "The ground state's band edges weren't searched for again with spin–orbit coupling, so its gap with that may be too wide."]}, "run_times": {"this_property": ["r²SCAN+U single point with electric field gradients (20 atoms, 72 k-points, spin-polarised): 78 s on 16 vCPUs (AMD EPYC).", "r²SCAN+U single point (20 atoms, 72 k-points, spin-polarised): 5.1 min on 16 vCPUs (Intel Xeon).", "Together these used 1.7 vCPU-hours."]}}